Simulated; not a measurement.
{"formula": "TlBiMnBr6", "space_group": "P-31c", "property": "magnetic ground state among collinear orders", "method": {"name": "r²SCAN+U+rVV10 (U = 1.7 eV on Mn)", "program": "dft", "known_error": "On oxides and halides with a U in our tests, it told rightly whether a magnet has a net moment or is an antiferromagnet in 158 of 184, missed measured ordered moments by 0.3 μB on average, and gave an order to 10 of 11 that really have none. Its competing phases and elements may have used any of our builds. Put on one zero, their energies agreed within 0.13 meV per atom in nine of ten, but about one magnetic run in fifty ended in another state."}, "notes": ["The moments are spins alone, and a site's is that within a sphere whose radius is about 0.4 of its atom's shortest bond.", "The values with spin–orbit coupling rest on a further run, with no atom moved and the spins started along c. All the others leave it out.", "In our tests on five chlorides and bromides, the gap in r²SCAN with a U was up to 1.5 eV too narrow.", "With spin–orbit coupling a gap in r²SCAN+U+rVV10 is usually too narrow, so it needn't be nearer the real one than the gap without."], "caution": "Some of these results are doubtful; see the notes after them.", "values": {"magnetic_order": "antiferromagnetic", "kind_of_order_is_decided_in_this_method": false, "net_moment_μB_per_formula_unit": 0.0, "site_moments_μB": {"Mn": [4.56, -4.56]}, "with_spin_orbit": {"sizes_of_spin_moments_μB": {"Mn": 4.56}}, "without_it_on_the_same_k_points": {"sizes_of_spin_moments_μB": {"Mn": 4.56}}, "list_of_orders": [{"order": "spins opposed in 2/3 of the Mn–Mn pairs at 7.19 Å and 1/3 at 8.08 Å", "energy_meV_per_magnetic_atom": -0.6}, {"order": "the ground state's order (spins opposed in none of the Mn–Mn pairs at 7.19 Å and all at 8.08 Å)", "energy_meV_per_magnetic_atom": -0.5}, {"order": "spins opposed in 2/3 of the Mn–Mn pairs at 7.19 Å and half at 8.08 Å", "energy_meV_per_magnetic_atom": -0.4}, {"order": "spins opposed in 2/3 of the Mn–Mn pairs at 7.19 Å and 2/3 at 8.08 Å", "energy_meV_per_magnetic_atom": -0.4}, {"order": "parallel spins", "energy_meV_per_magnetic_atom": 0}]}, "structure": {"cell": {"a": 7.189, "c": 13.855}, "sites": [["Tl", "2b", 0, 0, 0], ["Bi", "2c", "1/3", "2/3", 0.25], ["Mn", "2d", "2/3", "1/3", 0.25], ["Br", "12i", 0.0178, 0.3805, 0.634]], "relaxed_in": "r²SCAN+U+rVV10 (U = 1.7 eV on Mn)", "starting_structure": "a calculated one from the Alexandria database"}, "ground_state": {"method": "r²SCAN+U+rVV10", "program": "dft", "energy_above_hull_meV_per_atom": 32}, "notes_on_the_results": {"notes": ["By their coarse meshes of k-points, the list's energies can be several meV off.", "The magnetic order is undecided, since the lowest states are too close to rank with confidence. One of them has a net moment of 5.0 μB per formula unit, and the values are for another. Spins are parallel out to 7.19 Å, and opposed in all of the Mn–Mn pairs at 8.08 Å and in all at 10.81 Å. The spins form alternating (001) layers, 6.9 Å apart. With its spins parallel, the net moment is 5.00 μB per formula unit, which counts the spin outside the spheres too. The spins lie 7.2 Å or more apart and hardly couple, so they would be paramagnetic at all but the lowest temperatures.", "This is the lowest state found from six collinear starts. The list's distances and energies, per Mn, are from rougher runs with fewer k-points, on the structure relaxed from parallel spins. With the full k-points, and relaxed only where that promised a gain, this state lies 0.3 meV per Mn below parallel spins. Relaxing this order promised next to no gain, so its structure is the one to which the parallel start relaxed. The order that is lowest in the list has no final run to set against this one, so the pattern of the opposed spins is in doubt. The gap depends on the order: in r²SCAN+U+rVV10 and on the same k-points, another state, with a net moment of 5.0 μB per formula unit, has a gap that is 0.17 eV narrower. The list leaves out further states, from −0.2 up."]}}